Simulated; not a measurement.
{"formula": "LaInTeO6", "space_group": "P312", "property": "Seebeck coefficient against doping and temperature", "of": {"carriers": "holes"}, "method": {"name": "Boltzmann equation at a constant relaxation time, on r²SCAN's bands with spin–orbit coupling", "program": "The DFT code and BoltzTraP2 26.3.1", "known_error": "In our only tests with gaps over 1 eV in r²SCAN, on three oxides and TiCoSb, whose gaps reach 2.2 eV, it fell short of all 14 measured coefficients, typically by a third."}, "notes": ["BoltzTraP2 interpolated the bands from 58 k-points that symmetry leaves distinct, and misses further points near the edges by about 2 meV.", "Each mass is that of one parabolic band with as many holes and the same conductivity or Seebeck coefficient.", "The values without an axis are for grains of all orientations side by side.", "While one sign of carrier conducts, the coefficient depends on how the relaxation time changes with energy, and not on its length. The second set of values has scattering in proportion to the density of states, which in doped crystals missed measurements by more, nearly always falling short, and sometimes had the wrong sign.", "Doping only moves the Fermi level in the static crystal's bands, which is crude at 10²¹ per cm³. Phonon drag and polarons are left out, and whether the crystal can be so doped or so heated isn't calculated.", "The remaining notes are on the crystal's structure and ground state.", "The gap in r²SCAN is typically 20 to 30% too narrow, by our tests."], "caution": "Some of these results are doubtful; see the notes after them.", "structure": {"cell": {"a": 5.402, "c": 5.137}, "sites": [["La", "1a", 0, 0, 0], ["In", "1d", "1/3", "2/3", 0.5], ["Te", "1f", "2/3", "1/3", 0.5], ["O", "6l", 0.38, 0.0317, 0.7144]], "relaxed_in": "r²SCAN", "starting_structure": "a calculated one from the Alexandria database"}, "values": {"net_doping_per_cm3": [1e+18, 1e+19, 1e+20, 1e+21], "seebeck_coefficient_microvolt_per_K": {"300 K": [775, 577, 380, 190], "600 K": [843, 644, 446, 249], "900 K": [873, 674, 476, 278]}, "seebeck_coefficient_with_scattering_by_density_of_states_microvolt_per_K": {"300 K": [702, 503, 308, 134], "600 K": [802, 604, 406, 213], "900 K": [853, 654, 456, 260]}, "seebeck_coefficient_by_axis_microvolt_per_K": {"a": {"300 K": [766, 568, 371, 182], "600 K": [838, 640, 441, 245], "900 K": [873, 674, 476, 278]}, "c": {"300 K": [787, 589, 392, 201], "600 K": [848, 650, 452, 254], "900 K": [873, 675, 476, 277]}}, "conductivity_over_relaxation_time_1e18_per_ohm_m_s": {"300 K": [0.0058, 0.058, 0.57, 5.2], "600 K": [0.0038, 0.038, 0.38, 3.6], "900 K": [0.0028, 0.028, 0.28, 2.7]}, "conductivity_over_relaxation_time_by_axis_1e18_per_ohm_m_s": {"a": {"300 K": [0.0051, 0.051, 0.5, 4.4], "600 K": [0.0031, 0.031, 0.31, 2.9], "900 K": [0.0023, 0.023, 0.23, 2.2]}, "c": {"300 K": [0.0072, 0.072, 0.72, 6.7], "600 K": [0.0051, 0.051, 0.51, 4.9], "900 K": [0.0038, 0.038, 0.38, 3.7]}}, "fermi_level_below_the_valence_band_top_eV": {"300 K": [-0.17, -0.11, -0.05, 0.02], "600 K": [-0.41, -0.29, -0.17, -0.04], "900 K": [-0.66, -0.48, -0.3, -0.12]}, "conductivity_mass_in_electron_masses": {"300 K": [4.9, 4.9, 4.9, 5.4], "600 K": [7.4, 7.4, 7.5, 7.9], "900 K": [10, 10, 10, 11]}, "seebeck_mass_in_electron_masses": {"300 K": [8.9, 8.9, 8.9, 8.8], "600 K": [7.5, 7.5, 7.5, 7.2], "900 K": [6.3, 6.3, 6.3, 6.1]}, "highest_power_factor_over_relaxation_time_1e10_W_per_m_K2_s": {"300 K": 19, "600 K": 22, "900 K": 21}, "doping_at_that_power_factor_per_cm3": {"300 K": 1e+21, "600 K": 1e+21, "900 K": 1e+21}, "seebeck_coefficient_at_that_power_factor_microvolt_per_K": {"300 K": 190, "600 K": 249, "900 K": 278}, "gap_of_these_bands_eV": 3.59}, "ground_state": {"method": "r²SCAN", "program": "dft", "energy_above_hull_meV_per_atom": 13, "magnetic_order": "none"}, "notes_on_the_results": {"notes": ["The bands have a gap of 3.59 eV, against a gap of 3.60 eV without spin–orbit coupling. r²SCAN puts empty f bands too low and filled ones too high, so these results would be unreliable if the narrow f bands of La lay near a band edge, which this calculation doesn't tell.", "Within 0.3 eV of their top, the valence bands have maxima at a point near k = (0.23, 0, 0) (one valley, in one spin–orbit branch), at a point near k = (0.67, −0.33, 0.17) (2 valleys, 0.01 eV lower), at a point near k = (0.23, 0, 0) (6 valleys, in one spin–orbit branch, 0.03 eV lower), at a point near k = (0.29, −0.14, 0.06) (one valley, in one spin–orbit branch, 0.09 eV lower) and further off at other points. Here k is in the reciprocal axes of the conventional cell. Valleys with a barrier of under 15 meV between them count as one. Where the coupling parts the spins, a valley that is named for a point may lie beside it.", "The highest power factor is sought among the dopings of 10¹⁷ to 10²¹ per cm³ that give the coefficient the carriers' own sign, and leave the Fermi level within 0.5 eV of the gap. At 300, 600 and 900 K it is still rising at one of those limits."]}, "run_times": {"this_property": ["r²SCAN+SOC single point with band energies, 2 runs (9 atoms, 81 k-points): 22 s (bands at 42 k-points) and 23 s (bands at 52 k-points) on 16 vCPUs (Intel Xeon).", "BoltzTraP2, band interpolation and Boltzmann transport (9 atoms, 18 bands, 58 irreducible k-points): 9 s on 4 vCPUs (AMD EPYC).", "BoltzTraP2, band interpolation and search for valleys (9 atoms, 18 bands, 58 irreducible k-points): 2 s on 4 vCPUs (AMD EPYC).", "Together these used 13 vCPU-minutes."]}}